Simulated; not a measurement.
{"formula": "CdCN2", "space_group": "R-3m", "property": "dielectric response", "method": {"name": "r²SCAN perturbation theory, at 0 K", "program": "dft", "known_error": "In our tests against measurements, in r²SCAN, electronic permittivities of main-group and closed-shell compounds were typically 4% too high (65 crystals), and static ones under 20 were 4% off (85, mostly measured at room temperature)."}, "notes": ["The indices and the reflectance, at normal incidence, hold well below the gap and above the vibrations, and the polarisability is by Clausius and Mossotti's relation. A single permittivity is a mean over directions, and the single index and the reflectance follow from the mean electronic permittivity. The principal indices are listed lowest first, and the birefringence is their spread.", "Tensors have x along a and y in the plane of a and b, and a Born tensor is that of the atom at its site's listed position, with a row for each direction of the field.", "The listed frequencies are harmonic, at Γ and transverse, with each degenerate set given once. Stability away from Γ wasn't calculated.", "The remaining notes are on the crystal's structure and ground state.", "The gap in r²SCAN is typically 20 to 30% too narrow, by our tests."], "structure": {"cell": {"a": 3.547, "c": 14.548}, "sites": [["Cd", "3a", 0, 0, 0], ["C", "3b", 0, 0, 0.5], ["N", "6c", 0, 0, 0.4156]], "relaxed_in": "r²SCAN", "starting_structure": "a measured one from the Crystallography Open Database"}, "values": {"static_permittivity": 11.1, "electronic_permittivity": 4.14, "ionic_permittivity": 6.92, "refractive_index": 2.03, "principal_refractive_indices": [1.796, 1.796, 2.443], "birefringence": 0.647, "reflectance_below_the_gap": 0.116, "electronic_polarisability_Å3_per_formula_unit": 6.45, "static_permittivity_tensor": [[8.14, 0, 0], [0, 8.14, 0], [0, 0, 16.9]], "electronic_permittivity_tensor": [[3.23, 0, 0], [0, 3.23, 0], [0, 0, 5.97]], "born_charges_e": [{"site": "Cd", "mean": 2.71, "tensor": [[2.47, 0, 0], [0, 2.47, 0], [0, 0, 3.18]]}, {"site": "C", "mean": 1.65, "tensor": [[-0.26, 0, 0], [0, -0.26, 0], [0, 0, 5.46]]}, {"site": "N", "mean": -2.18, "tensor": [[-1.1, 0, 0], [0, -1.1, 0], [0, 0, -4.32]]}], "infrared_active_frequencies_cm-1": [194, 211, 654, 2041], "permittivity_that_each_adds": [3.22, 3.29, 0.06, 0.36], "other_optical_frequencies_cm-1": [214, 1316], "highest_polar_longitudinal_frequency_cm-1": 2218}, "ground_state": {"method": "r²SCAN", "program": "dft", "energy_above_hull_meV_per_atom": 0, "magnetic_order": "none"}, "notes_on_the_results": {"notes": ["Of the 6.92 that the ions add to the mean permittivity, 3.29 comes from the vibration at 211 cm⁻¹ (kinetic energy 55% N, 26% Cd and 19% C) and 3.22 from that at 194 cm⁻¹ (46% N, 27% C and 26% Cd). The polar vibrations' mean frequency, weighted by what each adds and taken over inverse squares, is 208 cm⁻¹.", "The lowest optical vibration's kinetic energy is 46% N, 27% C and 26% Cd, and the highest one's 73% C and 26% N.", "The structure's symmetry forbids piezoelectricity."]}, "run_times": {"this_property": ["r²SCAN DFPT Γ-point phonons, permittivity and Born charges with their ground state (4 atoms, 320 k-points): 54 s on 4 vCPUs (AMD EPYC)."]}}